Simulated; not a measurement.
{"material": "amorphous Zn₅₁Sn₄₉ oxide", "family": "amorphous oxide semiconductors", "design": {"base": "Zn", "second": "Sn", "second_percent": 49, "third": null, "third_percent": 0, "fourth": null, "fourth_percent": 0}, "nominal_atomic_percent": {"O": 59.84, "Sn": 19.68, "Zn": 20.48}, "method": "The learned potential PET-MAD-S 1.6 cooled 6 melts of about 102 atoms (starting temperature 3200 to 3700 K) at 70 to 82 K/ps, with its pressure corrected to DFT's, to 45% of their starting temperature, and then to 300 K in a few ps. r²SCAN+rVV10 then relaxed each glass's atoms and volume at 0 K. Springs kept the hot anions from pairing. So fast a quench leaves more disorder than a real glass has, and the composition may really crystallise or unmix. VASP then calculated the cells in r²SCAN+rVV10 at one k-point, without spin. A cell counts as relaxed if no force is over 0.15 eV/Å. A learned potential proposes how the ions follow a strain or a field, and directions in which it slides are pinned. That can leave one cell's modulus a fifth too high. The moduli are Voigt's averages, an upper bound. Neighbours are counted within 1.32 times the cation's usual distance to its three nearest anions, and their means are over the cations. The mean bond length averages each kind of bond's median. The formation energy is from the elements' crystals and molecules, whose runs had their own cutoff and k-meshes, with no correction. The electrons' responses are plain r²SCAN's. ε∞ is from our DFT code, by perturbation theory on a 3×3×3 mesh, with the cells as VASP had relaxed them. The ions' part of κ is VASP's, with Born charges from a finite field at one k-point. The spectrum is VASP's, of independent electrons on a 3×3×3 mesh, with the empty bands raised by HSE06's shift. Tauc's line is fitted where α is 30,000 to 200,000 per cm, and no gap is given where it ends well below the cells' lowest transitions. The index is at 633 nm, from our DFT code's ε∞, with that spectrum's dispersion.", "check_against_measurements": {"summary": "Against measurements on dense films and bulk glasses of oxides and oxynitrides, this method's mean error, and its root-mean-square error in a change, were: density 1% low and 5% (45 cases); Young's modulus 18% low and 21% (29 cases); index 1% high and 3% (34 cases); dielectric constant κ 3% low and 37% (76 cases); Tauc gap 13% low and 23% (31 cases, and 1 with no value). Over amorphous materials of all sorts, they were 1% high and 2% for 50 bond lengths, and 1% high and 13% for 53 coordination numbers. No formation energy or thermal conductivity was compared. Those cases had ε∞ from VASP's finite field at one k-point, so the index and κ with our DFT code's ε∞ haven't been compared with measurements.", "properties": {"density": {"bar": "met", "least_change_taken_as_resolved": "12%"}, "Young's modulus": {"bar": "missed, with an error in a change of 21% (23% among films), against a bar of 11% and 64% for predicting no change", "least_change_taken_as_resolved": "26%"}, "refractive index": {"bar": "missed, with an error in a change of 4.1% among films, against a bar of 3.5% and 19% for predicting no change", "least_change_taken_as_resolved": "7%"}, "dielectric constant κ": {"bar": "missed, with an error in a change of 37% (45% among films), against a bar of 15% and 90% for predicting no change", "least_change_taken_as_resolved": "57%"}, "mean bond length": {"bar": "missed, with an error in a change of 2.7% among films, against a bar of 2% and 22% for predicting no change", "least_change_taken_as_resolved": "4%"}, "mean coordination number": {"bar": "missed, with an error in a change of 13% (15% among films), against a bar of 10% and 69% for predicting no change", "least_change_taken_as_resolved": "17%"}}}, "density_g_per_cm3": {"mean": 6.196, "standard_error": 0.022, "cells": 6}, "youngs_modulus_gpa": {"mean": 123.204, "standard_error": 1.917, "cells": 6}, "refractive_index": {"mean": 2.114, "standard_error": 0.003, "cells": 4}, "static_dielectric_constant": {"mean": 14.245, "standard_error": 0.415, "cells": 4}, "mean_coordination": {"mean": 5.094, "standard_error": 0.021, "cells": 6}, "mean_bond_length_angstrom": {"mean": 2.039, "standard_error": 0.002, "cells": 6}, "formation_energy_ev_per_atom": {"mean": -1.691, "standard_error": 0.004, "cells": 6}, "reuss_lower_bound_on_youngs_modulus_gpa": 117.834, "neighbours": {"O": {"Sn": {"number": 1.899, "median_distance_angstrom": 2.064}, "Zn": {"number": 1.521, "median_distance_angstrom": 2.008}}, "Sn": {"O": {"number": 5.775, "median_distance_angstrom": 2.064}}, "Zn": {"O": {"number": 4.44, "median_distance_angstrom": 2.008}}}, "notes_on_the_results": {"remarks": ["HSE06's highest filled and lowest empty levels at Γ, which may be a defect's, lie 2.28, 2.37, 2.31, 2.45 eV apart in the cells. It puts the six levels on each side of the gap 1.20 eV further apart, on average, than r²SCAN does.", "No Tauc gap is given, since the fitted line ends below the cells' lowest transitions.", "The cells' own indices are 2.117, 2.110, 2.109, 2.121, and those cells' mean density is 6.218 g/cm³."]}, "run_times": ["r²SCAN response to a field in our DFT code, 4 runs (100 to 102 atoms): 32 to 38 s each on one H100."]}